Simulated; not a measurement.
{"formula": "Sr4Cu3Si", "space_group": "Pmm2", "property": "relaxed structure and formation energy", "method": {"name": "r²SCAN", "program": "dft", "known_error": "On alloys and other crystals with few anions or none in our tests, it missed measured formation enthalpies by 0.05 eV per atom and volumes by 1.5% on average. Its competing phases and elements may have used any of our builds. Put on one zero, their energies agreed within 0.13 meV per atom in nine of ten, but about one magnetic run in fifty ended in another state."}, "notes": ["A learned potential took the relaxation's first steps, and DFT finished it. No distortion of lower symmetry was looked for, except any that an order of spins or orbitals brings, so the crystal may be unstable against one.", "The hull is built from a list of measured and predicted phases of these elements, in the same method. Most of those were relaxed by a learned potential and then loosely by DFT, which in a few left the potential's cell as it was.", "In our tests the cohesive energies of 22 transition metals missed by 0.4 eV per atom on average, and a compound carries its elements' errors in proportion.", "The states at the Fermi level are averaged over about 0.1 eV.", "A label such as Sr1 counts that element's sites, in the structure's order.", "The formation energy is relative to fcc Sr (ferromagnetic in r²SCAN, unlike the real metal; the moments lower that metal by about 8 meV per Sr atom), fcc Cu and diamond Si.", "Our list of phases has no other structure of this formula, so none was compared."], "caution": "Some of these results are doubtful; see the notes after them.", "values": {"formation_energy_eV_per_atom": -0.161, "energy_above_hull_meV_per_atom": 57, "cohesive_energy_eV_per_atom": 3.1, "band_gap_eV": 0.0, "states_at_fermi_level_per_eV_per_atom": 0.53, "unenhanced_sommerfeld_coefficient_mJ_per_K2_per_mol_of_atoms": 1.25, "density_g_per_cm3": 4.18, "volume_Å3_per_atom": 28.27, "magnetic_order": "ferromagnetic", "kind_of_order_is_decided_in_this_method": false, "net_moment_μB_per_formula_unit": 0.34, "dimensions_of_bonding": 3, "is_polar": true, "nearest_neighbours_Å": {"Cu–Si": 2.39, "Cu–Cu": 2.45, "Sr–Cu": 3.06, "Sr–Si": 3.15}, "neighbours": {"Sr1": "3 Cu (2 at 3.06 and 1 at 3.40 Å), 4 Si at 3.36 Å and 6 Sr (2 at 3.83 and 4 at 3.98 Å)", "Sr2": "7 Cu (2 at 3.15, 4 at 3.36 and 1 at 3.56 Å) and 6 Sr (2 at 3.84 and 4 at 4.00 Å)", "Sr3": "2 Si at 3.15 Å, 5 Cu (4 at 3.40 and 1 at 3.42 Å) and 6 Sr (2 at 3.83 and 4 at 4.00 Å)", "Sr4": "6 Cu (2 at 3.17 and 4 at 3.37 Å), 1 Si at 3.39 Å and 6 Sr (2 at 3.84 and 4 at 3.98 Å)", "Cu1 and Cu3": "2 Cu at 2.45 Å (127° apart) and 7 Sr at 3.15 to 3.42 Å", "Cu2": "2 Si at 2.39 Å (133° apart) and 7 Sr (2 at 3.06, 4 at 3.40 and 1 at 3.56 Å)", "Si": "2 Cu at 2.39 Å (133° apart) and 7 Sr (2 at 3.15, 4 at 3.36 and 1 at 3.39 Å)"}, "lowest_mixture_of_other_formulas": [{"formula": "SrCu", "space_group": "P6_3/mmc", "share_of_atoms": 0.375, "formation_energy_eV_per_atom": -0.076, "structure_is_from": "the Materials Project"}, {"formula": "Sr2Si", "space_group": "Pnma", "share_of_atoms": 0.375, "formation_energy_eV_per_atom": -0.463, "structure_is_from": "the Materials Project"}, {"formula": "SrCu3", "space_group": "R-3m", "share_of_atoms": 0.25, "formation_energy_eV_per_atom": -0.062, "structure_is_from": "OQMD"}], "energy_above_that_mixture_meV_per_atom": 57}, "structure": {"cell": {"a": 4.378, "b": 4.672, "c": 11.058}, "sites": [["Sr", "1a", 0, 0, 0], ["Sr", "1b", 0, 0.5, 0.4991], ["Sr", "1c", 0.5, 0, 0.7159], ["Sr", "1d", 0.5, 0.5, 0.2134], ["Cu", "1a", 0, 0, 0.3077], ["Cu", "1b", 0, 0.5, 0.8207], ["Cu", "1c", 0.5, 0, 0.4067], ["Si", "1d", 0.5, 0.5, 0.9069]], "relaxed_in": "r²SCAN", "before_relaxation": {"source": "a calculated one from the Alexandria database", "space_group": "Pmm2", "cell": {"a": 4.376, "b": 4.655, "c": 11.242}, "sites": [["Sr", "1a", 0, 0, 0], ["Sr", "1b", 0, 0.5, 0.4987], ["Sr", "1c", 0.5, 0, 0.719], ["Sr", "1d", 0.5, 0.5, 0.2126], ["Cu", "1a", 0, 0, 0.3033], ["Cu", "1b", 0, 0.5, 0.8182], ["Cu", "1c", 0.5, 0, 0.4105], ["Si", "1d", 0.5, 0.5, 0.9082]]}}, "notes_on_the_results": {"notes": ["The relaxed crystal is itself among the listed phases, one from Alexandria.", "The magnetic order is undecided, since no order with opposed spins was tried. DFT often gives a metal weak moments that the real one lacks, so this one's may not be real."]}, "run_times": {"relaxation_and_ground_state": ["The learned potential PET-MAD, first guess at the structure, which DFT may not use (8 atoms): 11 s on 4 vCPUs (Intel Xeon).", "r²SCAN single point, 4 runs (8 atoms): from 13 s (168 k-points, light settings) to 33 s (168 k-points, spin-polarised, light settings) on 4 vCPUs (AMD EPYC), summing to 1.7 min.", "r²SCAN single point (8 atoms, 384 k-points, spin-polarised): 30 s on 16 vCPUs (AMD EPYC).", "r²SCAN relaxation (8 atoms, 160 k-points, spin-polarised, 4 steps): 29 s on 16 vCPUs (AMD EPYC).", "r²SCAN single point with band energies (8 atoms, 384 k-points, bands at 186 k-points, spin-polarised): 48 s on 16 vCPUs (AMD EPYC).", "Together these used 36 vCPU-minutes."]}}